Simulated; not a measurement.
{"what": "The passage of one Mg atom through monolayer 1T-TiS₂ with no defect.", "series": ["Metals through monolayer 1T-TiS₂ with no defect (the metal changes)", "Mg through openings in monolayer 1T-TiS₂ (the opening changes)", "Mg through sheets with no defect (the sheet changes)"], "method": "Plane-wave PAW DFT in our DFT code, with a smooth cutoff about 360 eV, Gaussian smearing of 0.05 eV, a dipole correction and a search for lower electronic states at each minimum and top. Structures, and every value that names no other method, are from r²SCAN+rVV10 on a shifted 2×2 k-mesh, at its own lattice constant. The values of HSE06+rVV10, rev-vdW-DF2, RPBE are single points at those structures, and not their own minima or saddles. HSE06's rVV10 has our DFT code's own fitted damping. RPBE has no dispersion. Each value under energies includes the change that r²SCAN+rVV10 gave on a shifted 4×4 k-mesh. The periodic cell is neutral, with one guest, and the sheet free-standing, with no substrate, metal film or field. Energies are static, with no zero-point or thermal terms, and with collinear spin and no spin–orbit coupling.", "search": "The learned potential PET-MAD-S 1.6 proposed the structures: it dropped the atom on up to ten spots of each face (or of one, where they're alike) and put it at 16 random places in the sheet, all within 2.3 Å of the cell's middle, and relaxed 8 ways through, of which 2 had their minima relaxed in DFT. The minima and tops given here were then relaxed in r²SCAN+rVV10, with every atom free and the cell fixed, the tops by a climbing elastic band. The atom was also dropped on any of the usual sites that those lacked in r²SCAN+rVV10 itself. The path is the lowest over all those hops, which may be joined through copies by symmetry. Hops that looked far lower than the highest weren't climbed. No path was tried on which the atom stays behind in place of one of the sheet's, so a lower route may exist. The landings and the path were chosen on the coarser k-mesh. In choosing the deepest minimum, one more within 0.15 eV of the lowest was also compared on the finer one.", "lab_check": "The barriers are unchecked, as we found no measured one for a metal's passage through a known opening. Against related measurements, mostly on supported sheets or bulk crystals, r²SCAN+rVV10 missed two of our marks. Taking a top under the free atom's energy plus 0.3 eV as passable, it gave 4 of 5 reported outcomes (3 of them inferred with DFT's help), but not the only one that was blocked, Au at bilayer silica. For K on graphene it gave a binding 46% (0.46 eV) stronger, and a height just over 7% lower, than those on graphite, against marks of 25% and 7%. It met our marks on 6 bond lengths in graphene's holes (1.2% off on average; 4 are EXAFS fits of N-doped carbon powders) and on adatoms' sites and magnetism (5 of 6 right, but not Co's site).", "known_errors": "The search can miss a lower path or minimum. A second one, with other random starts and twice the effort, moved 5 of 58 random cases' barriers by over 0.1 eV: one down by 0.4 eV (53%), and four up by 8 to 14%. Another learned potential led DFT to a barrier over 0.1 eV lower in 2 of 27 (by 4 to 5%), and to such a deeper minimum in 1 of 28 (by 7% of its binding). Cells about twice as large moved 10 barriers by 0.05 eV on average (1.5% of their mean, but 45% of the smallest), and their binding energies by up to 7%, though the cases that depend most on the k-mesh weren't among them. In 4 cases VASP, on the same structures, differed by up to 0.02 eV in the barrier (at most 8%) and up to 0.13 eV in the binding energy (29% of that one).", "definitions": "A minimum counts if the guest has pulled none of the sheet's atoms from its place, or else only where no other was found. A landing is the lowest such one that an atom dropped from that side relaxed into, which can lie within the sheet, or at which the proposed paths stopped at over 1.9 Å from the middle on that side, if the way from there has the same top. A barrier is the path's top over that landing, so it leaves out the energy to get away again afterwards. The binding energy is the free atom's and the empty sheet's, less that of the deepest minimum that counts, which needn't lie on the path. A height is over the sheet's middle plane, as that lies about the atom. The solid metal is hcp Mg.", "empty_sheet": {"cell": "Ti16S32", "unstrained_lattice_constant_A": 3.411, "faces_are_alike": true, "widest_straight_channel_radius_to_the_nuclei_A": 1.14, "cell_moment_muB": {"r²SCAN+rVV10": 0.0, "HSE06+rVV10": 0.0, "rev-vdW-DF2": 0.0, "RPBE": 0.0}, "work_function_of_the_upper_face_eV": 5.98}, "free_atom_moment_muB": {"r²SCAN+rVV10": 0.0, "HSE06+rVV10": 0.0, "rev-vdW-DF2": 0.0, "RPBE": 0.0}, "energies": {"barrier_from_above_eV": {"r²SCAN+rVV10": 3.04, "HSE06+rVV10": 2.8, "rev-vdW-DF2": 2.85, "RPBE": 2.62}, "binding_energy_eV": {"r²SCAN+rVV10": 2.85, "HSE06+rVV10": 2.34, "rev-vdW-DF2": 2.43, "RPBE": 2.12}, "top_over_the_free_atom_eV": {"r²SCAN+rVV10": 0.19, "HSE06+rVV10": 0.46, "rev-vdW-DF2": 0.42, "RPBE": 0.5}, "deepest_minimum_over_the_solid_metal_eV": {"r²SCAN+rVV10": -1.04}, "top_over_the_solid_metal_eV": {"r²SCAN+rVV10": 2.0}}, "agreement": {"barrier_from_above": "The 4 functionals span 0.42 eV (14% of r²SCAN+rVV10's value), and agree on the sign.", "binding_energy": "The 4 functionals span 0.73 eV (26% of r²SCAN+rVV10's value), and agree on the sign.", "top_over_the_free_atom": "The 4 functionals span 0.31 eV (163% of r²SCAN+rVV10's value), and agree on the sign."}, "rates": {"about": "log₁₀ of the passages a second of an atom at the upper landing, by Arrhenius's law with an assumed, and not calculated, attempt frequency of 10¹³ per second. It leaves out getting away on the far side, and the atom's leaving by easier ways.", "at_100_C": {"r²SCAN+rVV10": -28.1, "HSE06+rVV10": -24.8, "rev-vdW-DF2": -25.5, "RPBE": -22.4, "spread_in_decades": 5.7}, "at_400_C": {"r²SCAN+rVV10": -9.8, "HSE06+rVV10": -8.0, "rev-vdW-DF2": -8.3, "RPBE": -6.6, "spread_in_decades": 3.1}}, "landing_from_above": {"height_A": 2.59, "nearest_neighbours_A": {"S": [2.33, 2.33, 2.33]}, "guest_hirshfeld_moment_muB": 0.0, "guest_bader_charge_e": 1.68, "largest_move_of_a_sheet_atom_A": 0.14, "cell_moment_muB": {"r²SCAN+rVV10": 0.98, "HSE06+rVV10": 1.0, "rev-vdW-DF2": 0.0, "RPBE": 0.75}, "about_the_moments": "On the finer k-mesh r²SCAN+rVV10 gives the cell 0.21 μB, so these moments, and the splitting of any levels, come partly from the coarser one.", "work_function_of_the_upper_face_eV": 4.81}, "top_of_the_path": {"height_A": 0.0, "nearest_neighbours_A": {"S": [2.39, 2.39, 2.65, 2.65], "Ti": [2.57, 2.57, 3.05, 3.05]}, "guest_hirshfeld_moment_muB": 0.01, "guest_bader_charge_e": 1.65, "sheet_bonds_opened": ["S–Ti from 2.45 to 4.31 Å", "S–Ti from 2.45 to 4.31 Å"], "largest_move_of_a_sheet_atom_A": 1.14, "cell_moment_muB": {"r²SCAN+rVV10": 1.95, "HSE06+rVV10": 0.0, "rev-vdW-DF2": 1.31, "RPBE": 1.53}, "about_the_moments": "On so coarse a k-mesh a hybrid can give a sheet with little or no gap a false moment.", "work_function_of_the_upper_face_eV": 5.62, "energy_of_bending_the_sheet_alone_eV": 3.92}, "path": {"about": "From above to below, in r²SCAN+rVV10, without the finer mesh. Energies count from the landing from above, and the images' include the smearing's entropy.", "steps": [{"minimum_eV": 0.0, "height_A": 2.59, "nearest_neighbours_A": {"S": [2.33, 2.33, 2.33]}}, {"hop": "climbed", "top_eV": 3.05, "images_height_A": [2.59, 2.42, 1.77, 0.92, 0.0, -0.89, -1.67, -2.39, -2.59], "images_eV": [0.0, 0.51, 1.47, 2.68, 3.05, 2.71, 1.61, 0.56, 0.0], "images_cell_moment_muB": [1.0, 1.1, 1.8, 1.9, 1.9, 1.9, 1.9, 1.1, 1.0]}, {"minimum_eV": 0.0, "height_A": -2.59, "nearest_neighbours_A": {"S": [2.33, 2.33, 2.33]}}]}, "structures": {"about": "Cartesian positions in Å, from r²SCAN+rVV10, of the guest and of 24 of the sheet's atoms about its way.", "cell": [[13.645, 0.0, 0.0], [-6.822, 11.817, 0.0], [0.0, 0.0, 17.0]], "empty": ["Ti -0.84 1.50 0.00", "S 0.86 0.50 1.41", "S -0.86 -0.50 -1.41", "S -0.86 3.44 1.41", "S -2.55 2.47 -1.41", "Ti 0.84 -1.50 0.00", "S 2.55 -2.47 1.41", "S 0.86 -3.44 -1.41", "Ti 2.54 1.45 0.00", "S 4.26 0.49 1.41", "S 2.56 -0.49 -1.41", "Ti 0.87 4.46 0.00", "S 2.56 3.45 1.41", "S 0.85 2.45 -1.41", "Ti 4.28 -1.45 0.00", "S 4.27 2.47 -1.41", "S -4.27 -2.47 1.41", "Ti -4.28 1.45 0.00", "S -2.56 0.49 1.41", "S -4.26 -0.49 -1.41", "Ti -0.87 -4.46 0.00", "Ti -2.54 -1.45 0.00", "S -0.85 -2.45 1.41", "S -2.56 -3.45 -1.41"], "landing_from_above": ["Mg -0.85 -0.49 2.58", "Ti -0.85 1.56 -0.09", "S 0.90 0.52 1.44", "S -0.85 -0.50 -1.38", "S -0.85 3.45 1.40", "S -2.58 2.46 -1.40", "Ti 0.92 -1.52 -0.08", "S 2.56 -2.46 1.40", "S 0.85 -3.47 -1.41", "Ti 2.65 1.53 0.00", "S 4.27 0.49 1.43", "S 2.58 -0.48 -1.41", "Ti 0.86 4.46 -0.01", "S 2.56 3.46 1.43", "S 0.88 2.46 -1.40", "Ti 4.28 -1.48 -0.01", "S 4.29 2.47 -1.41", "S -4.26 -2.46 1.40", "Ti -4.37 1.53 0.00", "S -2.61 0.52 1.43", "S -4.28 -0.47 -1.41", "Ti -0.85 -4.54 0.00", "Ti -2.63 -1.51 -0.09", "S -0.85 -2.52 1.44", "S -2.54 -3.47 -1.40"], "top_of_the_path": ["Mg 0.00 0.00 0.00", "Ti -1.00 2.19 0.90", "S 0.80 0.94 2.05", "S -0.79 -0.94 -2.05", "S -0.92 4.07 1.99", "S -2.37 2.54 -1.05", "Ti 1.00 -2.19 -0.90", "S 2.37 -2.55 1.05", "S 0.92 -4.07 -1.99", "Ti 2.51 1.62 0.60", "S 4.29 0.39 1.56", "S 2.40 -0.28 -1.24", "Ti 0.89 4.69 0.22", "S 2.63 3.68 1.71", "S 0.65 2.44 -0.81", "Ti 4.20 -1.46 -0.03", "S 4.12 2.42 -1.16", "S -4.12 -2.42 1.16", "Ti -4.20 1.46 0.03", "S -2.40 0.28 1.24", "S -4.29 -0.39 -1.56", "Ti -0.89 -4.69 -0.22", "Ti -2.51 -1.62 -0.60", "S -0.65 -2.44 0.81", "S -2.63 -3.68 -1.71"]}, "run_times": ["relaxation with r²SCAN+rVV10 in our DFT code (3 atoms): 6 s on 8 vCPUs (AMD EPYC).", "starting structures, relaxed by the learned potential PET-MAD-S 1.6 (48 atoms): 31 s on 4 vCPUs (AMD EPYC).", "r²SCAN+rVV10 relaxations in our DFT code, with searches for lower electronic states, 7 runs (48 to 49 atoms): 81 to 505 s each on 16 vCPUs (AMD EPYC, AMD EPYC 9755, Intel Xeon).", "a search for resting places and paths, by the learned potential PET-MAD-S 1.6 (49 atoms): 519 s on 8 vCPUs (AMD EPYC).", "r²SCAN+rVV10 climbing elastic band in our DFT code, with a search for lower electronic states at its top, 2 runs (49 atoms): 1,109 to 1,245 s each on 16 vCPUs (Intel Xeon).", "single points in our DFT code, with searches for lower electronic states, by r²SCAN+rVV10, rev-vdW-DF2, RPBE, 5 runs (1 to 49 atoms): 49 to 1,064 s each on 16 vCPUs (AMD EPYC, AMD EPYC 9755, Intel Xeon 6975P-C).", "HSE06+rVV10 single point in our DFT code, started from r²SCAN+rVV10's, with searches for lower electronic states, 3 runs (1 to 49 atoms): 15 to 112 s each on one H100.", "single points in our DFT code, with searches for lower electronic states, by r²SCAN+rVV10 (48 atoms): 121 s on 16 vCPUs (Intel Xeon).", "HSE06+rVV10 single point in our DFT code, started from r²SCAN+rVV10's, with searches for lower electronic states (48 atoms): 27 s on one H200.", "r²SCAN+rVV10 relaxation of the solid metal in our DFT code (2 atoms): 9 s on 8 vCPUs (AMD EPYC 9755)."]}